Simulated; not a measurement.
{"formula": "RbAgPuTe2S", "space_group": "P2_1/m", "property": "magnetic ground state among collinear orders", "method": {"name": "r²SCAN+rVV10", "program": "dft", "known_error": "On compounds of Ce, Yb and the actinides in our tests, it told rightly whether a magnet has a net moment or is an antiferromagnet in 29 of 41, and gave moments to 30 of 43 that have no magnetic order."}, "notes": ["The moments are spins alone, and a site's is that within a sphere whose radius is about 0.4 of its atom's shortest bond.", "A label such as Te1 counts that element's sites, in the structure's order.", "The values with spin–orbit coupling rest on a further run, with no atom moved and the spins started along c. All the others leave it out. A small change in an actinide's spin doesn't show that the coupling matters little.", "A partly filled 5f shell has several states in r²SCAN, and a calculation can end in one that is up to 0.1 eV per atom above the lowest, with another gap and another ranking of the magnetic orders. In our tests, r²SCAN's volumes for metals with moments on plutonium ran from 6% too small to 10% too large.", "The moments on plutonium are the spins alone, without the orbital moment, which opposes the spin and is usually as large or larger. The real moments on plutonium, and their order, may be quite different, and in many such metals they vanish. With five 5f electrons plutonium's real moment is about 1 μB at most, and with six it is zero, so a larger spin here doesn't mean a larger real moment.", "DFT can miss strong correlation in the 5f bands of plutonium, so the real states at the Fermi level may be quite different.", "r²SCAN+rVV10 can give a metal moments that are too large, or that the real one lacks, and can choose the wrong order."], "caution": "Some of these results are doubtful; see the notes after them.", "structure": {"cell": {"a": 8.958, "b": 4.239, "c": 10.544, "beta": 110.3}, "sites": [["Rb", "2e", 0.2364, 0.25, 0.2398], ["Ag", "2e", 0.4225, 0.25, 0.9038], ["Pu", "2e", 0.8299, 0.25, 0.3568], ["Te", "2e", 0.4121, 0.25, 0.6335], ["Te", "2e", 0.7605, 0.25, 0.0487], ["S", "2e", 0.971, 0.25, 0.6304]], "relaxed_in": "r²SCAN+rVV10", "starting_structure": "a calculated one from the Open Quantum Materials Database"}, "values": {"magnetic_order": "antiferromagnetic", "kind_of_order_is_decided_in_this_method": false, "net_moment_μB_per_formula_unit": 0.0, "site_moments_μB": {"Pu": [4.38, -4.38], "Te1": [0.12, -0.12], "Te2": [0.06, -0.06], "S": [0.12, -0.12]}, "with_spin_orbit": {"sizes_of_spin_moments_μB": {"Pu": 4.15}}, "without_it_on_the_same_k_points": {"sizes_of_spin_moments_μB": {"Pu": 4.39}}, "list_of_orders": [{"order": "the ground state's order (spins opposed in none of the Pu–Pu pairs at 4.06 Å, all at 7.81 Å and all at 8.07 Å)", "energy_meV_per_magnetic_atom": -2.3}, {"order": "spins opposed in none of the Pu–Pu pairs at 4.06 Å, all at 7.81 Å and none at 8.07 Å", "energy_meV_per_magnetic_atom": -2.0}, {"order": "spins opposed in none of the Pu–Pu pairs at 4.06 Å, none at 7.81 Å and all at 8.07 Å", "energy_meV_per_magnetic_atom": -0.8}, {"order": "parallel spins", "energy_meV_per_magnetic_atom": 0}, {"order": "spins opposed in all of the Pu–Pu pairs at 4.06 Å, all at 7.81 Å and all at 8.07 Å", "energy_meV_per_magnetic_atom": 30}]}, "ground_state": {"method": "r²SCAN+rVV10", "program": "dft", "energy_above_hull_meV_per_atom": 38}, "notes_on_the_results": {"notes": ["By their coarse meshes of k-points, the list's energies can be several meV off.", "The magnetic order is undecided, since the lowest states are too close to rank with confidence. One of them has a net moment of 4.2 μB per formula unit, and the values are for another. Spins are parallel out to 7.24 Å, and opposed in all of the Pu–Pu pairs at 7.81 Å and in all at 8.07 Å. The spins form (100) layers 2.9 to 5.5 Å apart, two up and two down.", "This is the lowest state found from ten collinear starts. The list's distances and energies, per Pu, are from rougher runs with fewer k-points, on the structure relaxed from parallel spins. With the full k-points, and relaxed only where that promised a gain, this state lies 2.6 meV per Pu below parallel spins. Relaxing this order promised next to no gain, so its structure is the one to which the parallel start relaxed. The list leaves out further states, from +6.4 up."]}}